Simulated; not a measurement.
{"compound": "BiGa(tBu)3(Et)3", "formula": "C18H42BiGa", "g_per_mol": 537.2, "ligands_with_charges_guessed_from_their_bond_lengths": {"tBu": "C[C-](C)C, bound by 1 C", "Et": "C[CH2-], bound by 1 C"}, "crystal": "The start is a measured structure (at 123 K, Kuczkowski et al., 2004, doi:10.1021/om049746m; COD 4062903). As it's used here, it's in P2_1/c and is made of molecules, with 4 C18H42BiGa in a primitive cell.", "method": "Plane-wave PAW DFT in VASP 6.6.1, at 520 eV, without spin–orbit coupling. rev-vdW-DF2 relaxed the crystal, with its cell and in its starting symmetry unless a mode at Γ proved clearly unstable, and the free molecule. r²SCAN-D4, r²SCAN+rVV10 and, in all but the dearest crystals, PBE0-D4 are single points on those structures. The compound is taken to stay this crystal and to evaporate whole: melting, other crystal forms, the loss of a ligand and decomposition weren't calculated, so a value doesn't show that it can be sublimed. Each molecule is in a cube that keeps it over 9 Å from its images, with a dipole correction. The crystal's k-mesh is 2×2×1 for its energies, in a primitive cell of 9.6×14.2×16.0 Å, and repeats over at least 10.5 Å for its relaxation. PBE0's exact exchange is cut off at 7 Å in both phases. No larger or smaller molecule was tried in the vapour. Its vibrations weren't calculated, so it has no vapour pressure, and the crystal's stability is untested.", "known_errors": ["In a check against measurements, rev-vdW-DF2 met our marks for enthalpies and temperatures, but missed our mark for changes between like compounds. They're mostly halides, carbonyls, cyclopentadienyls and β-diketonates, with no amide or alkoxide. Some vibrations, single points and gases' shapes were redone after its first scores.", "On 69 measured crystals the enthalpy's mean error was 13% in rev-vdW-DF2, 13% in r²SCAN-D4, 19% in r²SCAN+rVV10 and 11% in PBE0-D4, with biases of +8%, +3%, +17% and +3%. Part of that is the measurements', as two of one compound differ by 13% on average, in the 39 that have several. In rev-vdW-DF2 the change between 92 like pairs was off by 14 kJ/mol (81% of its mean size), with the right sign in 40 of the 53 changes of 10 kJ/mol or more.", "On 29, the kelvins at which a measured pressure is reached were off by 8%, 12%, 8% and 12%, in that order of methods, and the pressures by a mean 1.0, 1.6, 1.0 and 1.7 powers of ten. For the 16 metal-organics, hypothetical packings included, log10 of the calculated pressure over the measured one averaged +1.2, +1.9, +0.1 and +2.4, and 9 M(acac)3's entropies of sublimation were 12 to 20% too high, which r²SCAN+rVV10's high enthalpies offset.", "Hypothetical packings were off by 24% in 25 enthalpies and 15% in 6 temperatures, in rev-vdW-DF2. The worst temperature, ZrBr4's, was off by -44%.", "A second DFT program, our DFT code, repeated 44 early crystals' static energies on the same structures. It differed by a mean 1.5% in r²SCAN+rVV10, but was always lower in rev-vdW-DF2: by 4 to 7% for compounds with carbon, and by up to 18% for halides.", "In small crystals, 680 eV (six tested) or finer grids (five) moved the static energies by 0.6% at most. Another 3 Å on the least vacuum and the mesh's least repeat (eleven) moved them by up to 0.3%, or 2% in SbI3. A larger cell for the vibrations moved six crystals' entropies by up to 1.6%, and their lowest optical modes by up to 7%, but in 39 whose first cell had forces of over 0.04 eV/Å it moved the entropy by up to 6%, and in 17 of those a low mode by 10 to 58%. ", "For a random 30 early molecules of over 35 atoms, a longer search of the gas's shapes, from another seed, gained at most 0.6 kJ/mol (0.3% of the static energy). "], "spin": {"net_unpaired_electrons": "0", "about": "No other spin of the crystal's own molecule was calculated."}, "sublimation": [{"change": "BiGa(tBu)3(Et)3, crystal → BiGa(tBu)3(Et)3, gas", "static_energy_kJ_per_mol": {"rev-vdW-DF2": 123.4, "r²SCAN-D4": 111.6, "r²SCAN+rVV10": 127.1, "PBE0-D4": 105.5, "range": "21.6 kJ/mol, 18% of their mean size"}, "enthalpy_at_298_K_kJ_per_mol_guessed_as_2RT_less": {"rev-vdW-DF2": 118.4, "r²SCAN-D4": 106.6, "r²SCAN+rVV10": 122.2, "PBE0-D4": 100.6, "range": "21.6 kJ/mol, 19% of their mean size"}}], "parts_of_the_first_static_energy_kJ_per_mol": {"parting_the_rigid_molecules_in_rev-vdW-DF2": 125.7, "their_relaxing_in_the_gas_in_rev-vdW-DF2": -2.3, "the_D4_term_of_r²SCAN-D4": 78.3, "the_D4_term_of_PBE0-D4": 121.6}, "in_rev-vdW-DF2": {"mean_bonds_Å": {"measured": {"Ga–C": 2.037, "Bi–C": 2.254, "Bi–Ga": 2.966}, "relaxed_crystal": {"Ga–C": 2.054, "Bi–C": 2.283, "Bi–Ga": 2.948}, "gas": {"Ga–C": 2.053, "Bi–C": 2.288, "Bi–Ga": 2.993}}, "crystal": {"density_g_per_cm3": 1.636, "short_contacts_between_molecules_Å": {"C···H": 2.76, "H···H": 2.23, "C···C": 3.72}, "space_group": "P2_1/c", "hall_symbol": "-P 2ybc", "cell_Å_and_degrees": [14.151, 9.649, 15.98, 90.0, 91.007, 90.0], "fractional_sites": "Bi 0.2493 0.7597 0.1056; Ga 0.2524 0.0588 0.1434; C 0.1013 0.2322 0.2019; C 0.1244 0.0205 0.2891; C 0.0446 0.0021 0.1499; C 0.2959 0.2858 0.0336; C 0.3373 0.0551 0.9732; C 0.1698 0.1327 0.9753; C 0.3667 0.2123 0.2618; C 0.4627 0.0606 0.1692; C 0.3746 0.9569 0.2865; C 0.2353 0.5869 0.2750; C 0.4454 0.6777 0.0243; C 0.0744 0.6806 0.9881; C 0.1234 0.0764 0.1994; C 0.2639 0.1345 0.0240; C 0.3712 0.0698 0.2189; C 0.1764 0.6126 0.1959; C 0.3875 0.6387 0.1001; C 0.1816 0.6656 0.9878; H 0.0978 0.2788 0.1389; H 0.1540 0.2907 0.2395; H 0.0315 0.2507 0.2308; H 0.1759 0.0748 0.3301; H 0.1407 0.9086 0.2918; H 0.0537 0.0346 0.3172; H 0.0391 0.0366 0.0844; H 0.0543 0.8885 0.1496; H 0.9752 0.0218 0.1791; H 0.3649 0.2949 0.0663; H 0.2443 0.3482 0.0685; H 0.3035 0.3352 0.9712; H 0.3474 0.1057 0.9117; H 0.3147 0.9476 0.9601; H 0.4069 0.0503 0.0049; H 0.1419 0.0267 0.9665; H 0.1787 0.1780 0.9119; H 0.1150 0.1945 0.0062; H 0.3668 0.2986 0.2163; H 0.4288 0.2277 0.3042; H 0.3032 0.2236 0.3004; H 0.4688 0.1442 0.1226; H 0.4694 0.9607 0.1362; H 0.5251 0.0693 0.2121; H 0.3119 0.9576 0.3264; H 0.4376 0.9722 0.3281; H 0.3812 0.8520 0.2595; H 0.1979 0.5185 0.3188; H 0.2514 0.6841 0.3087; H 0.3033 0.5367 0.2614; H 0.5129 0.6204 0.0241; H 0.4631 0.7890 0.0238; H 0.4078 0.6540 0.9650; H 0.0418 0.6331 0.9318; H 0.0529 0.7904 0.9888; H 0.0430 0.6302 0.0430; H 0.1077 0.6600 0.2097; H 0.1633 0.5168 0.1601; H 0.4253 0.6614 0.1593; H 0.3673 0.5286 0.1002; H 0.2131 0.7184 0.9341; H 0.2045 0.5565 0.9877"}, "gas": {"BiGa(tBu)3(Et)3": {"search": "The learned potential OrbMol-v2 relaxed 40 shaken starts, with any groups turned, and no other isomer tried. DFT relaxed the shape that it has in the crystal's start, and the potential's lowest. The first ended lower, by 2.4 kJ/mol.", "ligand_atoms_at_bonding_distance": "Ga has 3 C; Bi has 3 C", "dipole_D": 2.95, "structure_Å": "Bi -1.264 0.078 0.241; Ga 1.671 -0.103 -0.319; C 3.767 -1.053 1.423; C 1.893 -2.682 1.179; C 1.608 -0.690 2.625; C 3.496 2.028 -0.994; C 1.104 2.732 -1.128; C 2.194 2.485 1.084; C 3.005 -1.610 -2.388; C 1.201 -0.130 -3.272; C 0.605 -2.248 -2.130; C -2.485 -2.874 0.427; C -2.690 1.690 -2.127; C -1.713 1.610 3.014; C 2.238 -1.196 1.323; C 2.114 1.901 -0.330; C 1.588 -1.072 -2.127; C -2.400 -1.615 1.281; C -2.798 0.335 -1.438; C -2.140 1.733 1.557; H 4.079 -0.009 1.585; H 4.282 -1.423 0.520; H 4.150 -1.645 2.281; H 2.366 -3.141 0.297; H 0.805 -2.849 1.103; H 2.247 -3.243 2.068; H 1.818 0.373 2.818; H 0.512 -0.823 2.633; H 2.004 -1.266 3.488; H 3.492 1.675 -2.038; H 4.275 1.466 -0.452; H 3.814 3.091 -1.012; H 1.430 3.793 -1.164; H 0.103 2.725 -0.661; H 0.992 2.389 -2.167; H 1.228 2.423 1.613; H 2.471 3.559 1.037; H 2.952 1.983 1.706; H 3.759 -0.805 -2.418; H 3.042 -2.127 -3.369; H 3.323 -2.339 -1.625; H 1.903 0.712 -3.380; H 0.189 0.289 -3.140; H 1.203 -0.682 -4.235; H 0.817 -2.986 -1.343; H 0.653 -2.780 -3.104; H -0.440 -1.913 -2.005; H -3.046 -3.670 0.945; H -1.487 -3.278 0.193; H -2.997 -2.686 -0.530; H -3.446 1.793 -2.924; H -1.703 1.834 -2.594; H -2.845 2.522 -1.422; H -2.158 2.412 3.628; H -0.620 1.680 3.129; H -2.030 0.651 3.454; H -1.880 -1.798 2.233; H -3.393 -1.195 1.505; H -2.633 -0.497 -2.138; H -3.776 0.191 -0.953; H -1.816 2.686 1.113; H -3.231 1.647 1.432"}}}, "run_times": ["r²SCAN single point on a molecule, to choose its spin, in VASP (62 atoms): 79 s on 16 vCPUs (AMD EPYC).", "rev-vdW-DF2 relaxation of a crystal and its cell in VASP (248 atoms): 1,499 s on 32 vCPUs (AMD EPYC).", "single points on a crystal, up to r²SCAN+rVV10, in VASP (248 atoms): 850 s on 32 vCPUs (Intel Xeon).", "single points on a crystal, up to PBE0, in VASP (248 atoms): 4,074 s on 32 vCPUs (AMD EPYC).", "rev-vdW-DF2 single point on a molecule in its crystal's shape, in VASP (62 atoms): 174 s on 16 vCPUs (AMD EPYC).", "a search of a molecule's shapes, with the learned potential OrbMol-v2 (62 atoms): 193 s on 8 vCPUs (AMD EPYC).", "rev-vdW-DF2 relaxation of a molecule in VASP, 2 runs (62 atoms): 718 to 720 s each on 16 vCPUs (AMD EPYC).", "single points on a molecule, up to r²SCAN+rVV10, in VASP (62 atoms): 701 s on 16 vCPUs (Intel Xeon).", "single points on a molecule, up to PBE0, in VASP (62 atoms): 240 s on 16 vCPUs (AMD EPYC)."]}